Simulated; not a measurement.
{"formula": "Cs3NpPu3Te8", "space_group": "R-3m", "property": "orbital make-up of the electronic states", "method": {"name": "r²SCAN+rVV10, with Löwdin's projections of the states", "program": "our DFT code", "known_error": "In our tests on 61 crystals, our DFT code and VASP agreed within 0.05 eV on a centre and 1 point on a share nine times in ten, but another choice of orbitals often changes a share by 10 to 60% of itself, and typically moves a centre by 0.1 eV, or by 0.3 for an early metal's d and 0.7 for a metal's p."}, "notes": ["Our DFT code projects the states on free atoms' orbitals, made orthogonal by Löwdin's method, and our own script averages over energy, so counts and shares are approximate.", "A shell's centre is the mean energy of the middle 80% of its filled states, over all its element's atoms, and its marks are the means around their 10% and 90% points. Its count includes its share of the bonds, so a formally empty shell has one too.", "Energies are from the valence-band top, and states are counted down to −12 eV, or −17 for Cs 5p, Np 6d, Pu 6d, Te 5s and Te 5p. A shell may have gaps between its marks, so its centre is a mean and needn't be a level. Weight in a distant band can pull a mark far out, and the centre too.", "In reality the 5f states of Np and Pu are much changed by spin–orbit coupling and by correlation, which are left out, so their figures are only a rough guide.", "The shares of the highest filled and the lowest empty state are means over any states that are degenerate with them. Those within 0.3 eV can differ, since a flatter band nearby can outweigh that state.", "The rest of the states lies in shells that aren't named, such as most elements' outer s, or in no orbital, as between the atoms. Most metals' empty p shells aren't projected on, so their neighbours' counts and shares take in part of that weight.", "The empty d shell of Cs isn't projected on, so the other atoms' shares take in part of that weight.", "The d shells of Np and Pu are wide enough to take in part of the neighbours' states, so their weight in the filled states can be too high.", "These states are calculated without spin–orbit coupling, which would split Cs 5p and Te 5p, and could mix or swap the make-up of the band edges.", "The remaining notes are on the crystal's structure and ground state.", "A partly filled 5f shell has several states in r²SCAN, and a calculation can end in one that is up to 0.1 eV per atom above the lowest, with another gap and another ranking of the magnetic orders.", "The ground state's moments on neptunium and plutonium are the spins alone, without the orbital moments that spin–orbit coupling brings. The real moments on neptunium and plutonium, and their order, may be quite different, or they may vanish.", "With spin–orbit coupling a gap in r²SCAN+rVV10 is usually too narrow, so it needn't be nearer the real one than the gap without.", "r²SCAN+rVV10 can choose the wrong magnetic order, or give one to a crystal that really has none."], "caution": "The crystal's structure or ground state is in some doubt; see the notes after the results.", "structure": {"cell": {"a": 9.062, "c": 26.981}, "sites": [["Cs", "9d", 0.5, 0, 0.5], ["Np", "3a", 0, 0, 0], ["Pu", "9e", 0.5, 0, 0], ["Te", "6c", 0, 0, 0.2692], ["Te", "18h", 0.1632, 0.8368, 0.0635]], "relaxed_in": "r²SCAN+rVV10", "starting_structure": "a calculated one from the Alexandria database"}, "values": {"filled_shells": {"Cs 5p": {"electrons_per_atom": 6.0, "centre_eV": -8.93, "lower_mark_eV": -9.3, "upper_mark_eV": -8.8}, "Np 6d": {"electrons_per_atom": 2.3, "centre_eV": null, "lower_mark_eV": null, "upper_mark_eV": -1.4}, "Np 5f": {"electrons_per_atom": 4.0, "centre_eV": -1.31, "lower_mark_eV": -2.0, "upper_mark_eV": -0.8}, "Pu 6d": {"electrons_per_atom": 2.1, "centre_eV": null, "lower_mark_eV": null, "upper_mark_eV": -1.4}, "Pu 5f": {"electrons_per_atom": 5.3, "centre_eV": -0.76, "lower_mark_eV": -1.7, "upper_mark_eV": -0.2}, "Te 5s": {"electrons_per_atom": 1.7, "centre_eV": -10.39, "lower_mark_eV": -10.7, "upper_mark_eV": -9.3}, "Te 5p": {"electrons_per_atom": 4.5, "centre_eV": -1.89, "lower_mark_eV": -3.0, "upper_mark_eV": -1.0}}, "shares_within_0.3_eV_of_the_valence_band_top_percent": {"Pu 5f": 88, "Te 5p": 9, "Np 5f": 2, "Pu 6d": 1, "the rest": 1}, "shares_within_0.3_eV_of_the_conduction_band_bottom_percent": {"Np 5f": 63, "Pu 5f": 22, "Te 5p": 9, "Pu 6d": 4, "Np 6d": 1, "the rest": 1}, "shares_of_the_highest_filled_state_percent": {"Pu 5f": 50, "Te 5p": 44, "Np 5f": 5, "the rest": 2}, "shares_of_the_lowest_empty_state_percent": {"Np 5f": 81, "Pu 5f": 9, "Pu 6d": 6, "Te 5p": 3, "the rest": 1}, "other_spins_edge_below_the_valence_band_top_eV": 0.5, "other_spins_edge_above_the_conduction_band_bottom_eV": 1.26, "top_and_bottom_have_opposite_spins": false}, "ground_state": {"method": "r²SCAN+rVV10", "program": "our DFT code", "energy_above_hull_meV_per_atom": 37, "magnetic_order": "ferromagnetic", "kind_of_order_is_decided_in_this_method": false}, "notes_on_the_results": {"notes": ["Part of Np 6d lies far down, among the s bands, which pull its lower mark down to −10.3 eV, and can pull its centre too, which comes out at −3.06 eV, so neither is given as a value.", "Part of Pu 6d lies far down, among the s bands, which pull its lower mark down to −10.4 eV, and can pull its centre too, which comes out at −3.38 eV, so neither is given as a value.", "The highest energy at which Cs 5p holds most of the states is −8.63 eV, and the next band begins 4.95 eV above that.", "The remaining notes are on the crystal's structure and ground state.", "The magnetic order is undecided, since the lowest states are too close to rank with confidence.", "The magnetic order is in doubt, since the runs that ranked the orders may have filled the orbitals differently.", "In r²SCAN+rVV10, a gap as narrow as this crystal's is often half the real one, or less."]}, "run_times": {"this_property": ["Our DFT code, r²SCAN+rVV10 single point with density of states, 2 runs (15 atoms, 8×8×8 k-mesh for the density of states, spin-polarised): 6.2 min (4×4×4 k-mesh) and 33 min (6×6×6 k-mesh) on 16 vCPUs (Intel Xeon)."]}}